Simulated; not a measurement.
{"formula": "HfTaFe4", "space_group": "F-43m", "property": "surface energy and work function", "of": {"face": "(1 1 0)", "termination": "half a plane of Fe, with HfTaFe2 at 1.23 Å beneath it as cut"}, "method": {"name": "r²SCAN on a slab", "program": "dft", "known_error": "In our r²SCAN tests on four faces of Fe and Ni, work functions were 0.25 to 1.0 eV too low, and Fe's mean surface energy matched measurement; other magnets' are untested."}, "notes": ["The slab was started in the crystal's magnetic order, and no other was tried at the face.", "The surface stress is rough: in our test on one face of a metal, it went from 0.8 to 1.9 N/m with the mesh and the thickness.", "The moments are sizes, for each element's outermost atoms, however deep those lie. Each is within a sphere whose radius is about 0.4 of its atom's shortest bond, so a change in that bond at the face changes the value by that alone.", "The cut leaves half of one plane on each side, and a face that ends in a whole plane can have very different values.", "The cut breaks 23.5 Ta–Fe (2.88 Å), 17.6 Fe–Fe (2.45 Å), 17.6 Hf–Fe (2.88 Å) and 5.9 Hf–Ta (3.00 Å) bonds per nm², for the two new faces together.", "The slab is bare and stoichiometric. A learned potential (PET-OMat) chose its cut and starting positions, from which r²SCAN relaxed it. A reconstruction may have been missed, and no other thickness was tried.", "The values leave out spin–orbit coupling.", "The remaining notes are on the crystal's structure and ground state.", "r²SCAN puts the magnetic metals Cr, Fe and Co too low in energy beside many of their compounds, so one that has been made can seem unstable, most of all where that element is among its competing phases.", "r²SCAN can give a metal moments that are too large, or that the real one lacks, and can choose the wrong order."], "structure": {"cell": {"a": 6.938}, "sites": [["Hf", "4a", 0, 0, 0], ["Ta", "4c", 0.25, 0.25, 0.25], ["Fe", "16e", 0.6248, 0.6248, 0.6248]], "relaxed_in": "r²SCAN", "starting_structure": "a calculated one from the Alexandria database", "slab": {"atoms": 30, "thickness_A": 12.3, "surface_cell": {"a": 4.91, "b": 6.94, "gamma": 90.0}}}, "values": {"surface_energy_J_per_m2": 2.82, "work_function_eV": 4.18, "tensile_surface_stress_averaged_over_directions_N_per_m": 1.8, "outer_atoms_move_out_from_slab_middle_A": {"Fe": -0.1}, "moment_within_spheres_of_topmost_atoms_μB": {"Fe": 2.84, "Hf": 0.45, "Ta": 0.77}, "their_moment_within_spheres_in_the_crystal_μB": {"Fe": 2.39, "Hf": 0.43, "Ta": 0.68}}, "ground_state": {"method": "r²SCAN", "program": "dft", "energy_above_hull_meV_per_atom": 12, "magnetic_order": "ferrimagnetic"}, "notes_on_the_results": {"notes": ["Another cut of this face gives 2.81 J/m², as the mean of its two sides.", "Another cut of this face gives 2.83 J/m², as the mean of its two sides."]}, "run_times": {"this_property": ["The learned potential PET-OMat, first guess at the structure, which DFT may not use (6 atoms): 16 s on 4 vCPUs (Intel Xeon).", "The learned potential PET-OMat, screening and relaxations of candidate slabs, 3 runs (at most 96 atoms): from 30 s (1 face) to 2.0 min (7 faces) on 16 vCPUs (AMD EPYC), summing to 3.3 min.", "r²SCAN relaxation in a fixed cell, 6 runs (spin-polarised, cell with vacuum): from 21 s (18 atoms, 64 k-points, 5 steps) to 10 min (60 atoms, 24 k-points, 6 steps) on 16 vCPUs, summing to 24 min.", "r²SCAN single point, 8 runs (spin-polarised): from 30 s (18 atoms, 144 k-points, cell with vacuum) to 12 min (60 atoms, 48 k-points, cell with vacuum) on 16 vCPUs, summing to 28 min.", "r²SCAN single point, 3 runs (6 atoms, spin-polarised): from 7.7 min (2,448 k-points) to 11 min (2,592 k-points) on 4 vCPUs (Intel Xeon), summing to 27 min.", "Together these used 17 vCPU-hours.", "These runs were for 6 cuts of its faces together."]}}